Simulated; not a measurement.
{"formula": "KCoTiSe3", "space_group": "P2_1/m", "property": "magnetic ordering temperature, exchange couplings and magnons", "method": {"name": "r²SCAN linear response, with a classical Monte Carlo", "program": "The DFT code and UppASD 6.0.2"}, "notes": ["These values belong to the calculated collinear order, which may well not be the real one, and another order would have others.", "The spins are turned slightly, with all the electrons free to relax, and the energy is mapped on E = −Σ J e·e over pairs of unit vectors, so a positive J favours parallel spins.", "The model leaves out anisotropy, which can hold a collinear order against a small gain.", "The Curie–Weiss temperature is much rougher than an ordering temperature, and can have the wrong sign where couplings compete.", "A coupling's neighbours are the number of such pairs that an atom of its first site has, on average.", "With the same couplings, quantum spins S would have mean-field and Curie–Weiss temperatures (S + 1)/S times as large as these classical ones.", "The remaining notes are on the crystal's structure and ground state.", "r²SCAN's large moments can open a gap in a chalcogenide or pnictide of Fe, Co or Ni that is really a metal, as FeSe is, though a real gap may also be over twice as wide.", "r²SCAN can choose the wrong magnetic order, or give one to a crystal that really has none."], "caution": "Some of these results are doubtful; see the notes after them.", "values": {"neel_temperature_K": null, "mean_field_temperature_K": null, "curie_weiss_temperature_K": -254, "model_keeps_the_order": false, "magnon_bandwidth_meV": null, "mean_spins_with_what_they_induce_μB": {"Co": 1.77}, "chief_couplings": [{"pair": "Co–Co", "distance_Å": 2.7, "neighbours": 2, "spins": "opposed", "J_meV": -24.6}, {"pair": "Co–Co", "distance_Å": 3.73, "neighbours": 2, "spins": "parallel", "J_meV": -10.4}, {"pair": "Co–Co", "distance_Å": 5.92, "neighbours": 2, "spins": "opposed", "J_meV": 2.0}, {"pair": "Co–Co", "distance_Å": 9.52, "neighbours": 2, "spins": "opposed", "J_meV": -0.31}, {"pair": "Co–Co", "distance_Å": 9.52, "neighbours": 2, "spins": "opposed", "J_meV": 0.0}, {"pair": "Co–Co", "distance_Å": 9.85, "neighbours": 2, "spins": "opposed", "J_meV": 0.31}]}, "structure": {"cell": {"a": 8.589, "b": 3.728, "c": 9.549, "beta": 113.27}, "sites": [["K", "2e", 0.2358, 0.25, 0.254], ["Co", "2e", 0.0789, 0.25, 0.607], ["Ti", "2e", 0.6923, 0.25, 0.1648], ["Se", "2e", 0.1144, 0.25, 0.8654], ["Se", "2e", 0.5313, 0.25, 0.8628], ["Se", "2e", 0.7717, 0.25, 0.4497]], "relaxed_in": "r²SCAN", "starting_structure": "a calculated one from the Alexandria database"}, "ground_state": {"method": "r²SCAN", "program": "dft", "energy_above_hull_meV_per_atom": 0, "magnetic_order": "antiferromagnetic"}, "notes_on_the_results": {"notes": ["In this calculation it is an insulator, with a gap of 0.35 eV. That is judged on a k-mesh, between whose points so narrow a gap may close. The moment on Ti (0.19 μB) counts as induced, and not as a spin. Induced moments are by Hirshfeld's partitioning.", "All of one atom's couplings add up to: Co +25.5 meV. In such a sum each counts as positive where it favours this order. The model fades them out between 7 and 14 Å, and each sum is of the faded ones, though the chief couplings are given whole. In the model, parallel spins lie 46 meV per spin above this order, with the structure held.", "Cooled in UppASD, the model ends in a spiral or canted state, 6.8 meV per spin below this order. That gain is 34.9% of the cooled state's energy. In that state the Co–Co pairs at 2.70 Å that are opposed in this order have a mean cosine of −0.50, and the Co–Co pairs at 3.73 Å that are parallel in this order have a mean cosine of −0.50.", "In a classical Monte Carlo (UppASD) the cooled state orders at 15 K, against 151 K in mean field. Since that state isn't the collinear order that was calculated, neither of its temperatures is given as a value. Couplings from small turns may not hold so far from the calculated order, so they suggest only that turning some spins would lower it. Its couplings of over a twentieth of the strongest join the spins only into chains. The Monte Carlo's figure then rests on what little holds the order together, and on the shape of the sample that was simulated, so it isn't given as a value. Whether and where the real crystal orders would also depend on quantum fluctuations and on the anisotropy, which is left out.", "The response is on a k-mesh of 120 points, with a smearing of 0.05 eV.", "The remaining notes are on the crystal's structure and ground state.", "Against the structure on which the magnetic orders were first compared, the lowest one's relaxation strains the crystal by up to 1.1% and shifts atoms by up to 0.12 Å."]}, "run_times": {"this_property": ["r²SCAN single point (12 atoms, 60 k-points, spin-polarised, light settings): 52 s on 4 vCPUs (Intel Xeon).", "r²SCAN single point with exchange couplings (12 atoms, 120 k-points, spin-polarised): 7.3 min on 16 vCPUs (Intel Xeon).", "UppASD, classical Heisenberg Monte Carlo temperature scan with the model's ground state (2 spins and 76 couplings per cell, supercells of some thousands of spins): 4.7 min on 2 vCPUs (AMD EPYC).", "Together these used 2.2 vCPU-hours."]}}